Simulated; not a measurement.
{"formula": "Cu2FeZr3S8", "space_group": "R-3m", "property": "relaxed structure and formation energy", "method": {"name": "r²SCAN", "program": "dft", "known_error": "On compounds other than oxides and halides in our tests, it missed measured formation enthalpies by 0.06 eV per atom and volumes by 1.6% on average. Its competing phases and elements may have used any of our builds. Put on one zero, their energies agreed within 0.13 meV per atom in nine of ten, but about one magnetic run in fifty ended in another state."}, "notes": ["A learned potential took the relaxation's first steps, and DFT finished it. No distortion of lower symmetry was looked for, except any that an order of spins or orbitals brings, so the crystal may be unstable against one.", "The hull is built from a list of measured and predicted phases of these elements, in the same method. Most of those were relaxed by a learned potential and then loosely by DFT, which in a few left the potential's cell as it was.", "In our tests the cohesive energies of 22 transition metals missed by 0.4 eV per atom on average, and a compound carries its elements' errors in proportion.", "A label such as S1 counts that element's sites, in the structure's order.", "Our list of phases has no other structure of this formula, so none was compared.", "The relaxed crystal is itself among the listed phases, one from the Materials Project.", "Its gap is called direct or indirect in the zone of the magnetic cell, which is twice as large as the crystal's primitive cell and folds its bands.", "r²SCAN's large moments can open a gap in a chalcogenide or pnictide of Fe, Co or Ni that is really a metal, as FeSe is, though a real gap may also be over twice as wide.", "r²SCAN can choose the wrong magnetic order, or give one to a crystal that really has none."], "structure": {"cell": {"a": 7.365, "c": 17.657}, "sites": [["Cu", "6c", 0, 0, 0.3803], ["Fe", "3a", 0, 0, 0], ["Zr", "9d", 0.5, 0, 0.5], ["S", "6c", 0, 0, 0.2496], ["S", "18h", 0.1612, 0.8388, 0.0829]], "relaxed_in": "r²SCAN", "before_relaxation": {"source": "a calculated one from the Materials Project", "space_group": "R-3m", "cell": {"a": 7.314, "c": 17.456}, "sites": [["Cu", "6c", 0, 0, 0.3787], ["Fe", "3a", 0, 0, 0], ["Zr", "9d", 0.5, 0, 0.5], ["S", "6c", 0, 0, 0.2491], ["S", "18h", 0.1572, 0.8428, 0.0776]]}}, "values": {"formation_energy_eV_per_atom": -1.299, "energy_above_hull_meV_per_atom": 14, "cohesive_energy_eV_per_atom": 5.1, "band_gap_eV": 0.07, "gap_is_direct": false, "least_direct_gap_eV": 0.26, "density_g_per_cm3": 4.28, "volume_Å3_per_atom": 19.75, "magnetic_order": "antiferromagnetic", "kind_of_order_is_decided_in_this_method": true, "net_moment_μB_per_formula_unit": 0.0, "dimensions_of_bonding": 3, "is_polar": false, "nearest_neighbours_Å": {"Cu–S": 2.29, "Fe–S": 2.52, "Zr–S": 2.56}, "neighbours": {"Cu": "4 S (3 at 2.29 and 1 at 2.31 Å) [CuS₄ tetrahedron, angles 106 to 113°]", "Fe": "6 S at 2.52 Å [FeS₆ octahedron]", "Zr": "6 S (4 at 2.56 and 2 at 2.58 Å) [ZrS₆ octahedron]", "S1": "1 Cu at 2.31 Å and 3 Zr at 2.58 Å", "S2": "1 Cu at 2.29 Å, 1 Fe at 2.52 Å and 2 Zr at 2.56 Å"}, "shortest_distances_of_other_pairs_Å": {"Fe–Zr": 3.63, "Zr–Zr": 3.68}, "lowest_mixture_of_other_formulas": [{"formula": "CuZr4S8", "space_group": "F-43m", "share_of_atoms": 0.464, "formation_energy_eV_per_atom": -1.664, "structure_is_from": "the Materials Project"}, {"formula": "CuFeS2", "space_group": "I-42d", "share_of_atoms": 0.286, "formation_energy_eV_per_atom": -0.539, "structure_is_from": "the Materials Project"}, {"formula": "CuZr2S4", "space_group": "Fd-3m", "share_of_atoms": 0.25, "formation_energy_eV_per_atom": -1.546, "structure_is_from": "the Materials Project"}], "energy_above_that_mixture_meV_per_atom": 14}, "notes_on_the_results": {"notes": ["Through its 4 S, Cu shares corners with 3 Fe and 9 Zr. Through its 6 S, Fe shares edges with 6 Zr, and corners with 6 Cu. Through its 6 S, Zr shares edges with 2 Fe and 4 Zr, and corners with 6 Cu.", "The formation energy is relative to fcc Cu, ferromagnetic bcc Fe, ω-Zr (lower in r²SCAN than its usual form) and orthorhombic S₈."]}, "run_times": {"relaxation_and_ground_state": ["The learned potential PET-OMat, first guess at the structure, which DFT may not use (14 atoms): 12 s on 4 vCPUs (AMD EPYC).", "r²SCAN single point, 5 runs (14 atoms): from 14 s to 27 s (both of those: 4×4×4 k-mesh, spin-polarised, light settings) on 4 vCPUs (AMD EPYC), summing to 97 s.", "r²SCAN single point, 8 runs (spin-polarised): from 11 s (14 atoms, 6×6×6 k-mesh, light settings) to 50 s (28 atoms, 108 k-points, light settings) on 16 vCPUs (AMD EPYC), summing to 3.5 min.", "r²SCAN relaxation (14 atoms, 175 k-points, spin-polarised, 6 steps): 21 s on 16 vCPUs (AMD EPYC).", "r²SCAN single point with band energies, 2 runs (28 atoms, 200 k-points, spin-polarised): 46 s (bands at 20 k-points) and 65 s (bands at 49 k-points) on 16 vCPUs (AMD EPYC).", "Together these used 99 vCPU-minutes."]}}